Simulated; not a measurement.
{"formula": "ScAl3N4", "space_group": "Cm", "property": "point defect", "of": {"defect": "N vacancy", "site": ["N", "2a", 0.3007, 0, 0.2941]}, "method": {"name": "DD-RSH-CAM supercell at one k-point, with the atoms held where r²SCAN left them after a search in PBEsol, and corrected for its size", "program": "VASP 6.6.1, with our DFT code for the band gap and the permittivities, and pydefect 0.10.1 for the correction", "known_error": "Seven anion vacancies' levels were 0.2 eV from measured ones on average."}, "notes": ["The remaining notes are on the crystal's structure and ground state.", "The gap in r²SCAN is typically 20 to 30% too narrow, by our tests."], "caution": "Some of these results are doubtful; see the notes after them.", "values": {"host_band_gap_eV": 5.64, "stable_charges": [3, 2, 1, 0, -1, -2], "further_charges_may_be_stable": true, "transition_levels": [{"charges": "+3/+2", "above_valence_band_eV": 2.06, "below_conduction_band_eV": 3.58}, {"charges": "+2/+1", "above_valence_band_eV": 2.44, "below_conduction_band_eV": 3.2}, {"charges": "+1/0", "above_valence_band_eV": 4.51, "below_conduction_band_eV": 1.13}, {"charges": "0/-1", "above_valence_band_eV": 4.88, "below_conduction_band_eV": 0.76}, {"charges": "-1/-2", "above_valence_band_eV": 5.56, "below_conduction_band_eV": 0.09}]}, "structure": {"cell": {"a": 11.564, "b": 3.205, "c": 5.596, "beta": 118.94}, "sites": [["Sc", "2a", 0, 0, 0], ["Al", "2a", 0.2402, 0, 0.8994], ["Al", "2a", 0.4946, 0, 0.4882], ["Al", "2a", 0.7479, 0, 0.4151], ["N", "2a", 0.052, 0, 0.6956], ["N", "2a", 0.3007, 0, 0.2941], ["N", "2a", 0.5628, 0, 0.2479], ["N", "2a", 0.7946, 0, 0.7943]], "relaxed_in": "r²SCAN", "starting_structure": "an ordered model of a disordered alloy, made by putting other elements into a structure from the Materials Project or the Crystallography Open Database and relaxing it with the learned potential PET-OMat"}, "ground_state": {"method": "r²SCAN", "program": "our DFT code", "energy_above_hull_meV_per_atom": 157, "magnetic_order": "none"}, "notes_on_the_results": {"notes": ["Charges from +3 to −3 were calculated, in a supercell of 72 atoms whose images lie 9.6 Å apart. There, at one mean-value k-point, away from Γ, VASP relaxed 21 defect structures with PBEsol, and then, with r²SCAN, the best at each charge that the defect held. A relaxation stops, often at its first step in the second functional, once it is predicted to gain under 4 meV more in the first or 8 meV in the second, and that gain is counted. One that runs out of steps may have up to 50 meV left. The size correction (after Kumagai and Oba) uses a static permittivity of 9.0 to 10.9 by axis. Of three sites it is on the one that is lowest at a charge of +3, by 0.31 and 0.56 eV in PBEsol. Its other charges were started only there, and on another site its levels may differ. Of the four sites that N has, only three were calculated.", "VASP then ran DD-RSH-CAM on seven of the defect's structures and on the perfect cell, with the atoms held. Those are the states that were stable in r²SCAN or might become so, and the hybrid hasn't tested any other charge. The valence-band top is the perfect cell's highest level, moved by r²SCAN's step from its k-point to the true top, and the gap of 5.6 eV is DD-RSH-CAM's by our DFT code. DD-RSH-CAM's share of exact exchange falls from 100% at short range to 21% at long range, which is the inverse of the crystal's electronic permittivity, and is half way between at 0.3 Å.", "As the Fermi level rises through the gap, the defect's charge seems to go from +3 to +2, then +1, then 0, then −1, then −2. (+3/+2) lies 2.06 eV above the valence-band top and 3.58 eV below the conduction-band bottom. (+2/+1) lies 2.44 eV above the valence-band top and 3.20 eV below the conduction-band bottom. (+1/0) lies 4.51 eV above the valence-band top and 1.13 eV below the conduction-band bottom. (0/−1) lies 4.88 eV above the valence-band top and 0.76 eV below the conduction-band bottom. (−1/−2) lies 5.56 eV above the valence-band top and 0.09 eV below the conduction-band bottom.", "Counting from the valence-band top, the study from r²SCAN's energies, in HSE06's gap of 5.0 eV, has (+3/+2) at 1.48 eV; (+2/+1) at 1.93 eV; (+1/0) at 3.93 eV; (0/−1) at 4.38 eV; (−1/−2) at 4.97 eV. That puts (+3/+2) 3.55 eV, (+2/+1) 3.10 eV, (+1/0) 1.10 eV, (0/−1) 0.64 eV and (−1/−2) 0.06 eV below HSE06's conduction-band bottom.", "At a charge of +3, its 4 nearest Al (at first 1.96 Å away) move by 0.5 to 0.8 Å outwards. At a charge of +2, with one unpaired electron and 62% of the atoms' spin on five N and three Al, its 4 nearest Al (at first 1.96 Å away) move by 0.2 to 0.8 Å outwards. At a charge of +1, its 4 nearest Al (at first 1.96 Å away) move about 0.15 Å outwards. At a charge of 0, with one unpaired electron and 54% of the atoms' spin on two Al, one Sc and two N, its 4 nearest Al (at first 1.96 Å away) move about 0.05 Å outwards. At a charge of −1, its 4 nearest Al (at first 1.96 Å away) move by under 0.05 Å on average.", "That near the conduction-band bottom, and at so high a charge, (−1/−2) may not lie in the gap at all, given the error of the correction for the cell's size.", "The study in r²SCAN has these doubts, which the hybrid hasn't tested. A separate search, for the crystal's doping limits or its neutral vacancies, which our DFT code relaxed from a learned potential's guesses, found this defect lower, with a formation energy at the valence-band top of −3.54 eV at a charge of +2, −1.94 eV at +1, 1.44 eV at 0, 5.41 eV at −1, 10.43 eV at −2 and 16.02 eV at −3, though perhaps on another site. So a stable charge or a level may be missing or wrong here.", "In the study in r²SCAN, the last electron at a charge of −2 is bound hardly more deeply, if at all, than one that traps itself in the perfect crystal, which gains 0.18 eV with its self-interaction avoided. So it may belong or pass to the host, and that charge may not be stable."]}, "run_times": {"this_property": ["Our DFT code, r²SCAN DFPT permittivity and Born charges with their ground state (8 atoms, 96 k-points, further k-points of its own for the field's response): 5 s on 16 vCPUs (AMD EPYC).", "Our DFT code, RPA@r²SCAN dielectric matrix at one q-point with its ground state (8 atoms, 6 k-points, 815 empty bands, 150 eV screening cutoff): 10 s on 4 vCPUs (AMD EPYC).", "Our DFT code, DD-RSH-CAM single point (8 atoms, 72 k-points): 18 s on 16 vCPUs (AMD EPYC).", "Our DFT code, DD-RSH-CAM's screened stand-in single point with band energies (8 atoms, 72 k-points, bands at 6 k-points): 22 s on 16 vCPUs (Intel Xeon).", "Our DFT code, r²SCAN single point (8 atoms, 96 k-points): 5 s on 4 vCPUs (AMD EPYC).", "Our DFT code, HSE06 single point with band energies (8 atoms, 72 k-points, bands at 6 k-points): 33 s on 16 vCPUs (AMD EPYC).", "Our DFT code, r²SCAN single point with band energies (8 atoms, 225 k-points, bands at 4 k-points): 9 s on 4 vCPUs (AMD EPYC).", "Our DFT code, r²SCAN DFPT Γ-point phonons, permittivity and Born charges with their ground state (8 atoms, 96 k-points, further k-points of its own for the field's response): 12 s on 16 vCPUs (AMD EPYC).", "pydefect, finite-size charge corrections, 30 runs: 2 to 4 s each on 4 vCPUs, summing to 66 s.", "Its runs, timed or not, include those on the perfect crystal, and the semilocal search for the defect's structures."]}}